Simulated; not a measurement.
{"formula": "BaLa2PtO5", "space_group": "P4/mbm", "property": "core-level binding energy in X-ray photoemission", "of": {"line": "La 3d5/2"}, "method": {"name": "HSE06 without the valence electrons' spin–orbit coupling, with a core electron taken out of one atom in a supercell of 36 atoms, and the valence electrons relaxed (ΔSCF)", "program": "dft", "known_error": "In our tests without moments, this calculation in HSE06 put 15 measured lines of elements past Ti too low by 0.4 to 2.8 eV, so only differences between one element's crystals should be set against measurements."}, "notes": ["The hole leaves the supercell charged. The DFT code adds 0.48 eV for its periodic images, with the electrons' permittivity of 5.2 to 5.5 that it gives in r²SCAN.", "Counted from the valence band's top, an energy tells as much of that top as of the atom's charge, and a spectrum that is counted from the Fermi level would lie higher.", "A real line of La is often split, since a hole can change the filling of the f shell or couple to it, and this gives only one energy for it.", "The energies are the calculation's own, with no measured line to set their scale. In the supercell, the DFT code's search for a lower state of the electrons was off. Satellites, vibrations and surfaces are left out.", "The remaining notes are on the crystal's structure and ground state.", "In our tests on compounds of Rh, Ir, Pd, Pt or Au with oxygen or a halogen, the gap in r²SCAN was typically 30 to 50% narrower than HSE06's, which may itself be too wide.", "With spin–orbit coupling a gap in r²SCAN is usually too narrow, so it needn't be nearer the real one than the gap without."], "caution": "Some of these results are doubtful; see the notes after them.", "structure": {"cell": {"a": 6.908, "c": 5.945}, "sites": [["Ba", "2a", 0, 0, 0], ["La", "4h", 0.1753, 0.6753, 0.5], ["Pt", "2d", 0, 0.5, 0], ["O", "2b", 0, 0, 0.5], ["O", "8k", 0.3586, 0.8586, 0.2464]], "relaxed_in": "r²SCAN", "starting_structure": "a measured one from the Crystallography Open Database"}, "values": {"binding_energy_from_the_valence_band_top_eV": 827.15, "counted_from": "the valence band's top"}, "ground_state": {"method": "r²SCAN", "program": "dft", "energy_above_hull_meV_per_atom": 0, "magnetic_order": "none"}, "notes_on_the_results": {"notes": ["The DFT code warns that with the hole the electrons may not have ended in the intended state or in the lowest, so that energy is less sure."]}, "run_times": {"this_property": ["HSE06 single point (18 atoms, 16 k-points): 15 s on 16 vCPUs (AMD EPYC).", "r²SCAN DFPT permittivity and Born charges with their ground state (18 atoms, 72 k-points, further k-points of its own for the field's response): 16 s on 16 vCPUs (AMD EPYC).", "pydefect, image-charge correction: 2 s on 4 vCPUs (AMD EPYC).", "HSE06 ΔSCF core-level binding energy from a ground state and a spin-polarised core-hole run (36 atoms, 2×2×2 k-mesh): 18 min on 16 vCPUs (AMD EPYC).", "r²SCAN single point (18 atoms, 16 k-points): 10 s on 4 vCPUs (AMD EPYC).", "r²SCAN ΔSCF core-level binding energy from a ground state and a spin-polarised core-hole run, with its SCF unconverged (36 atoms, 2×2×2 k-mesh): 1.8 min on 16 vCPUs (AMD EPYC).", "Together these used 5.4 vCPU-hours."]}}